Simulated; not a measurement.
{"formula": "Y2Ir3Zn", "space_group": "R-3m", "property": "orbital make-up of the electronic states", "method": {"name": "r²SCAN, with Löwdin's projections of the states", "program": "our DFT code", "known_error": "In our tests on 61 crystals, our DFT code and VASP agreed within 0.05 eV on a centre and 1 point on a share nine times in ten, but another choice of orbitals often changes a share by 10 to 60% of itself, and typically moves a centre by 0.1 eV, or by 0.3 for an early metal's d and 0.7 for a metal's p."}, "notes": ["Our DFT code projects the states on free atoms' orbitals, made orthogonal by Löwdin's method, and our own script averages over energy, so counts and shares are approximate.", "A shell's centre is the mean energy of the middle 80% of its filled states, over all its element's atoms, and its marks are the means around their 10% and 90% points. Its count includes its share of the bonds, so a formally empty shell has one too.", "In our tests against measurement (in arXiv:1505.05245 and arXiv:2007.11150), r²SCAN put the d states of Zn and Cd 1.6 to 3.2 eV too high.", "Energies are from the Fermi level, and states are counted down to −12 eV, or −17 for Y 4d and Zn 3d. A shell may have gaps between its marks, so its centre is a mean and needn't be a level. Weight in a distant band can pull a mark far out, and the centre too.", "Densities of states are of both spins, and are converged to about 5%, except beside narrow peaks and in dips. Those at the Fermi level are averaged over about 0.1 eV, so beside a steep edge they take in its tail.", "The rest of the states lies in shells that aren't named, such as most elements' outer s, or in no orbital, as between the atoms. Most metals' empty p shells aren't projected on, so their neighbours' counts and shares take in part of that weight.", "The d shell of Y is wide enough to take in part of the neighbours' states, so its weight in the filled states and at the Fermi level can be too high.", "These states are calculated without spin–orbit coupling, which would split Ir 5d."], "caution": "The crystal's structure or ground state is in some doubt; see the notes after the results.", "structure": {"cell": {"a": 5.498, "c": 12.183}, "sites": [["Y", "6c", 0, 0, 0.3733], ["Ir", "9d", 0.5, 0, 0.5], ["Zn", "3a", 0, 0, 0]], "relaxed_in": "r²SCAN", "starting_structure": "a calculated one from the Alexandria database"}, "values": {"filled_shells": {"Y 4d": {"electrons_per_atom": 2.2, "centre_eV": -2.8, "lower_mark_eV": -5.5, "upper_mark_eV": -0.5}, "Ir 5d": {"electrons_per_atom": 8.1, "centre_eV": -2.69, "lower_mark_eV": -4.7, "upper_mark_eV": -0.7}, "Zn 3d": {"electrons_per_atom": 9.9, "centre_eV": -7.32, "lower_mark_eV": -7.6, "upper_mark_eV": -6.6}}, "states_at_the_fermi_level_per_eV_per_atom": 0.64, "mean_states_per_eV_per_atom_in_ranges_from_the_fermi_level": {"−1.5 to 0 eV": 0.83, "−0.3 to 0 eV": 0.71, "0 to 0.3 eV": 0.57, "0 to 1.5 eV": 0.5}, "shares_at_the_fermi_level_percent": {"Ir 5d": 56, "Y 4d": 22, "Zn 3d": 1, "the rest": 21}, "states_at_the_fermi_level_per_eV_per_atom_of_its_element": {"Y 4d": 0.42, "Ir 5d": 0.71, "Zn 3d": 0.034}}, "ground_state": {"method": "r²SCAN", "program": "our DFT code", "energy_above_hull_meV_per_atom": 27, "magnetic_order": "none"}, "notes_on_the_results": {"notes": ["Within 1.5 eV of the Fermi level the density of states, per eV and atom and averaged over about 0.1 eV, is highest (1.18) at −0.55 eV. Within 1.5 eV of the Fermi level it is lowest (0.36) at +1.20 eV.", "The remaining notes are on the crystal's structure and ground state.", "Spin–orbit coupling takes the ground state's density of states at the Fermi level from 0.64 to 0.79 per eV per atom. So large a change may come from a sharp peak, and is then unreliable."]}, "run_times": {"this_property": ["Our DFT code, r²SCAN single point with density of states (6 atoms, 8×8×8 k-mesh, 15×15×15 k-mesh for the density of states): 11 s on 16 vCPUs (AMD EPYC)."]}}